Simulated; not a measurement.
{"formula": "Bi4Se3", "space_group": "R-3m", "property": "Bader charges", "method": {"name": "r²SCAN+rVV10, with Bader's analysis of the density", "program": "our DFT code", "known_error": "In our tests on over 100 crystals, our DFT code's and VASP's mean charges of an element differed by 0.01 e in the median, and by about 0.3 e at most, in perchlorates, where our DFT code's match a calculation with all the electrons."}, "notes": ["Sites are numbered by element in the order of the structure's list, and are given only where an element's atoms differ by 0.05 e or more.", "A Bader charge is not an oxidation state: in a salt it's usually smaller, and in an alloy it also counts how the atoms share the space.", "Our own script averages the atoms' charges, and gives any maximum of the density on a bond between two like atoms of a non-metal or metalloid to those atoms.", "Electrons between the atoms, as in an electride, count as an atom's unless the density has a maximum there.", "The values leave out spin–orbit coupling."], "caution": "The crystal's structure or ground state is in some doubt; see the notes after the results.", "values": {"mean_charges_e": {"Bi": 0.58, "Se": -0.77}, "charges_of_unlike_sites_e": {"Bi1": 0.1, "Bi2": 1.06, "Se1": -0.88, "Se2": -0.72}, "mean_basin_volumes_Å3": {"Bi": 30.0, "Se": 31.5}}, "structure": {"cell": {"a": 4.269, "c": 40.78}, "sites": [["Bi", "6c", 0, 0, 0.1456], ["Bi", "6c", 0, 0, 0.2879], ["Se", "3a", 0, 0, 0], ["Se", "6c", 0, 0, 0.4156]], "relaxed_in": "r²SCAN+rVV10", "starting_structure": "a measured one from the Crystallography Open Database"}, "ground_state": {"method": "r²SCAN+rVV10", "program": "our DFT code", "energy_above_hull_meV_per_atom": 5, "magnetic_order": "none"}, "notes_on_the_results": {"notes": ["The remaining notes are on the crystal's structure and ground state.", "The ground state's bands, in r²SCAN+rVV10, touch or overlap only slightly, and that functional can close a real gap."]}, "run_times": {"this_property": ["Our DFT code, r²SCAN+rVV10 single point with Bader charges (7 atoms, 432 k-points): 20 s on 4 vCPUs (AMD EPYC)."]}}